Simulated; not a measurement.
{"material": "amorphous SiO₂/largely crystalline HfO₂ with an oxide layer of 75% Ti and 25% Sr", "family": "dipole layers between amorphous silica and largely crystalline hafnia", "design": {"dopant": "Ti", "codopant": "Sr", "share": 25}, "added_cations_1e14_per_cm2": {"Sr": 1.81, "Ti": 5.44}, "method": "Learned potentials made this structure. NEP89 quenched the two films, and PET-MAD relaxed them, and then, with every mass set to 25 u, melted the middle of the stack at 5000 K, held it at 3200 K for 4.5 ps, cooled it to 1400 K in 9 ps and then to 100 K, and relaxed it. r²SCAN at 500 eV (PAW, Γ point, dipole correction) then relaxed it for up to 12 steps, towards 0.12 eV/Å. Atoms tagged 0 stayed where the potentials put them, and those tagged 2 moved as one body. The undoped stacks' and crystalline oxides' values were calculated beforehand in the DFT code, with the same PAW files. A threshold shift is the vacuum step of a blank, which is the same stack with a layer of HfO₂, less this stack's.", "check_against_measurements": "This method missed its check: for six elements, differences between mean shifts were 0.32 V off, where 0.25 was allowed and predicting no change gives 0.44. That supports a large change's direction, and not its size. The other quantities are unchecked. Measured with Sr alone, in other stacks: the most negative of five caps of unknown dose (Kirsch et al., Applied Physics Letters, 2008), whose shifts were 0.25 to 0.6 V in size (Sivasubramani et al., VLSI Symposium 2007). Measured with Ti alone, in other stacks: about +0.25 V for 1 nm of its oxide (Maeng et al., Applied Physics Letters 96, 082905, 2010).", "limits": "There is no silicon channel, gate metal or fixed charge, and the layer was put at the interface by hand. The potentials have no explicit long-range electrostatics. PET-MAD's energies favour large dipoles more than r²SCAN's do, so it probably exaggerates differences between layers. The slab's free faces can set its gap. The melt's height is fixed by an assumed volume for each oxide, which the added thickness mostly repeats.", "note": "This is one small glass. Its step scatters from glass to glass by 0.6 to 1.2 V, depending on the layer, so only the mean of many is a prediction. A state's shares are as the DFT code divides it among the atoms, and another division would give other shares.", "zero_of_the_shifts": "The blank only adds HfO₂ to HfO₂, which should shift nothing, yet its vacuum step lies 0.26 ± 0.05 V from that of the stack with no layer, for an unknown cause. So the zero of these shifts is unsure by about that much, and those from the blank were mostly more negative than the measured ones.", "threshold_shift_of_all_cells_V": {"mean": -0.443, "standard_error": 0.079, "cells": 128, "mean_from_the_stack_with_no_layer": -0.178}, "r2SCAN": {"vacuum_step_hafnia_less_silica_eV": -1.118, "slab_gap_eV": 3.103, "highest_filled_state_shares": {"O": 0.95, "Si": 0.0, "Hf": 0.04, "Ti": 0.0, "Sr": 0.0}, "lowest_empty_state_shares": {"O": 0.22, "Si": 0.01, "Hf": 0.03, "Ti": 0.74, "Sr": 0.0}, "threshold_shift_V": 0.384, "largest_force_left_eV_per_angstrom": 0.116, "dopants": {"Sr": {"effective_coordination_number": 6.24, "oxygen_bond_angstrom": 2.551, "share_of_its_oxygens_on_Si": 0.23, "share_of_its_oxygens_on_Hf": 0.85}, "Ti": {"effective_coordination_number": 4.49, "oxygen_bond_angstrom": 1.858, "share_of_its_oxygens_on_Si": 0.46, "share_of_its_oxygens_on_Hf": 0.46}}, "Si_O_Si_bridges": 39, "oxygens_on_one_Si": 18, "O_O_bonds": 0}, "structure_from_the_learned_potentials": {"cell_angstrom": [10.5, 10.5, 29.0], "elements": "O O Si O O O O O O O Si O O O Si Si O O Si Si O O Si Si O O Si O Si Si O Si Si Si Si Si O Si Si O Si O Si O O O O O Si O O O O O O Si O O O O O O O Si O O Si O O O O O O Hf Hf Hf O O O Hf O O O O O Hf O O O Hf Hf Hf O O O Hf O O O O O Hf O O O O O O O Hf O O O O Hf O Hf O O Hf Hf O O O Hf O O O O O Hf O Hf Hf Hf Hf O Hf O O O Hf O Hf O O Ti O Ti Ti Sr Ti O O Ti O Ti Sr O O O O O O O O", "tags": "1010001011010010111101101000001110001111111110101111000010000010000101112211222121112211111212222121121221212212111112122111222222211112111222211111111111111111111111", "positions_angstrom": [[8.382, 8.666, 10.0], [10.096, 2.97, 6.052], [1.154, 9.898, 11.238], [10.276, 7.886, 8.175], [8.275, 9.634, 7.532], [0.673, 5.413, 7.294], [8.089, 4.69, 10.428], [6.567, 9.819, 5.387], [1.134, 6.304, 9.734], [2.435, 7.302, 13.598], [7.968, 6.648, 6.401], [4.609, 9.14, 14.53], [10.433, 0.871, 7.597], [6.603, 4.826, 8.393], [2.501, 5.512, 16.459], [10.237, 1.318, 6.042], [3.707, 2.104, 11.062], [0.376, 2.734, 13.703], [7.907, 0.439, 15.046], [2.143, 5.509, 10.721], [8.426, 7.992, 5.545], [6.25, 1.437, 11.416], [5.146, 2.605, 11.602], [3.906, 7.888, 7.951], [3.476, 6.371, 11.019], [9.047, 0.356, 5.418], [1.273, 0.52, 8.428], [5.052, 3.951, 6.572], [8.095, 9.594, 5.919], [8.754, 8.41, 8.484], [5.608, 3.93, 10.783], [4.7, 7.371, 10.736], [3.108, 2.674, 9.667], [2.573, 0.771, 5.888], [4.541, 2.48, 7.022], [5.128, 10.182, 6.052], [0.72, 0.674, 12.12], [9.831, 3.391, 12.667], [7.856, 1.486, 11.493], [8.303, 0.001, 11.943], [6.55, 5.002, 10.007], [2.198, 5.599, 18.08], [5.596, 2.511, 14.618], [2.624, 4.187, 9.917], [1.417, 5.312, 12.164], [2.347, 10.496, 7.323], [4.995, 2.892, 13.163], [4.578, 6.407, 7.802], [9.114, 3.494, 9.965], [6.037, 6.477, 10.445], [4.957, 8.259, 12.097], [10.282, 3.554, 11.102], [7.896, 7.128, 7.97], [5.435, 1.147, 6.734], [3.135, 2.264, 6.226], [9.962, 4.317, 7.014], [8.413, 2.018, 10.06], [4.354, 2.448, 8.629], [2.32, 7.533, 7.712], [6.473, 6.124, 6.044], [8.878, 5.3, 6.291], [1.109, 0.936, 5.207], [4.299, 8.319, 9.472], [0.96, 6.769, 8.188], [9.624, 3.639, 8.461], [4.681, 8.892, 6.938], [5.628, 5.337, 7.195], [1.832, 1.869, 9.125], [3.78, 10.468, 5.128], [2.664, 9.442, 11.554], [5.927, 3.967, 15.251], [0.96, 10.015, 9.628], [5.774, 5.641, 21.861], [7.028, 2.139, 23.442], [8.374, 6.353, 14.016], [6.603, 5.124, 16.651], [8.497, 5.643, 22.048], [5.774, 2.14, 21.86], [5.736, 0.39, 23.817], [3.411, 9.188, 19.517], [5.735, 7.396, 23.817], [4.342, 0.316, 20.282], [4.571, 2.084, 18.118], [8.23, 6.159, 15.917], [0.482, 3.892, 23.809], [9.613, 7.392, 22.336], [1.933, 9.898, 14.081], [9.888, 7.309, 20.16], [8.052, 3.814, 17.014], [5.748, 1.714, 19.714], [8.513, 0.715, 18.49], [7.03, 9.138, 23.442], [6.137, 7.246, 17.415], [3.249, 2.142, 22.057], [5.777, 9.137, 21.859], [9.611, 3.892, 22.334], [0.482, 0.391, 23.81], [9.818, 0.537, 20.239], [8.498, 9.141, 22.049], [7.425, 5.457, 19.054], [3.81, 9.58, 17.476], [4.361, 7.394, 22.347], [1.561, 1.327, 15.641], [8.178, 7.39, 23.866], [2.923, 3.892, 23.869], [4.515, 7.443, 20.094], [5.735, 3.894, 23.818], [4.686, 3.938, 20.193], [8.176, 3.892, 23.861], [1.773, 9.14, 23.442], [9.902, 3.915, 20.255], [0.481, 7.392, 23.81], [10.03, 5.303, 18.16], [9.894, 2.302, 18.252], [5.577, 5.754, 19.704], [7.291, 9.495, 14.585], [0.785, 2.105, 19.715], [0.524, 5.636, 21.853], [6.808, 0.131, 19.253], [1.775, 5.639, 23.441], [7.03, 5.642, 23.442], [1.845, 7.88, 19.472], [7.896, 0.596, 16.634], [4.99, 4.969, 17.95], [9.612, 0.392, 22.336], [3.246, 9.144, 22.057], [2.922, 0.392, 23.872], [3.247, 5.643, 22.055], [0.521, 2.14, 21.855], [8.178, 0.39, 23.864], [4.362, 0.392, 22.348], [1.808, 0.026, 19.553], [3.21, 1.103, 16.754], [0.289, 9.164, 19.762], [4.793, 8.114, 16.313], [4.363, 3.894, 22.345], [1.898, 3.885, 19.945], [3.348, 3.754, 18.486], [9.613, 9.497, 18.198], [0.523, 9.137, 21.855], [8.494, 2.141, 22.048], [1.775, 2.141, 23.441], [2.921, 7.392, 23.87], [0.753, 5.669, 19.657], [8.44, 2.548, 12.571], [10.043, 7.341, 13.911], [6.153, 8.417, 13.603], [7.671, 7.666, 12.581], [3.128, 8.925, 13.249], [8.85, 8.827, 11.697], [0.166, 3.368, 16.154], [0.686, 0.84, 14.026], [6.928, 1.591, 14.452], [9.47, 0.489, 14.545], [8.648, 3.984, 18.744], [0.127, 8.675, 11.636], [1.014, 6.268, 13.687], [8.576, 7.404, 17.945], [6.132, 6.981, 14.632], [7.523, 2.598, 19.341], [1.229, 5.577, 15.426], [4.502, 1.622, 15.413], [3.5, 6.738, 16.13], [2.057, 2.184, 18.081], [2.997, 3.98, 16.405], [9.428, 4.796, 13.418]]}, "structure_after_r2SCAN": {"cell_angstrom": [10.5, 10.5, 29.0], "elements": "O O Si O O O O O O O Si O O O Si Si O O Si Si O O Si Si O O Si O Si Si O Si Si Si Si Si O Si Si O Si O Si O O O O O Si O O O O O O Si O O O O O O O Si O O Si O O O O O O Hf Hf Hf O O O Hf O O O O O Hf O O O Hf Hf Hf O O O Hf O O O O O Hf O O O O O O O Hf O O O O Hf O Hf O O Hf Hf O O O Hf O O O O O Hf O Hf Hf Hf Hf O Hf O O O Hf O Hf O O Ti O Ti Ti Sr Ti O O Ti O Ti Sr O O O O O O O O", "tags": "1010001011010010111101101000001110001111111110101111000010000010000101112211222121112211111212222121121221212212111112122111222222211112111222211111111111111111111111", "positions_angstrom": [[8.388, 8.69, 9.993], [10.096, 2.97, 6.052], [1.22, 9.859, 11.255], [10.276, 7.886, 8.175], [8.275, 9.634, 7.532], [0.673, 5.413, 7.294], [8.126, 4.71, 10.412], [6.567, 9.819, 5.387], [1.154, 6.298, 9.734], [2.567, 7.244, 13.713], [7.968, 6.648, 6.401], [4.711, 9.038, 14.558], [10.433, 0.871, 7.597], [6.603, 4.826, 8.393], [2.689, 5.272, 16.531], [10.237, 1.318, 6.042], [3.76, 2.127, 11.095], [0.436, 2.733, 13.725], [8.058, 0.376, 15.097], [2.17, 5.522, 10.736], [8.426, 7.992, 5.545], [6.293, 1.427, 11.452], [5.201, 2.605, 11.662], [3.906, 7.888, 7.951], [3.505, 6.39, 11.019], [9.047, 0.356, 5.418], [1.273, 0.52, 8.428], [5.052, 3.951, 6.572], [8.095, 9.594, 5.919], [8.754, 8.41, 8.484], [5.669, 3.937, 10.851], [4.738, 7.378, 10.726], [3.133, 2.668, 9.695], [2.573, 0.771, 5.888], [4.541, 2.48, 7.022], [5.128, 10.182, 6.052], [0.842, 0.652, 12.143], [9.878, 3.385, 12.688], [7.901, 1.489, 11.513], [8.364, 0.01, 11.961], [6.577, 4.998, 10.011], [2.326, 5.361, 18.141], [5.705, 2.409, 14.699], [2.65, 4.184, 9.957], [1.463, 5.33, 12.19], [2.347, 10.496, 7.323], [5.092, 2.827, 13.249], [4.578, 6.407, 7.802], [9.144, 3.501, 9.976], [6.066, 6.476, 10.427], [5.061, 8.25, 12.084], [10.314, 3.552, 11.114], [7.896, 7.128, 7.97], [5.435, 1.147, 6.734], [3.135, 2.264, 6.226], [9.962, 4.317, 7.014], [8.439, 2.029, 10.077], [4.354, 2.448, 8.629], [2.32, 7.533, 7.712], [6.473, 6.124, 6.044], [8.878, 5.3, 6.291], [1.109, 0.936, 5.207], [4.327, 8.325, 9.463], [0.96, 6.769, 8.188], [9.624, 3.639, 8.461], [4.681, 8.892, 6.938], [5.628, 5.337, 7.195], [1.855, 1.857, 9.148], [3.78, 10.468, 5.128], [2.714, 9.341, 11.566], [6.017, 3.829, 15.407], [0.99, 10.01, 9.644], [5.964, 5.377, 21.985], [7.219, 1.875, 23.567], [8.493, 6.346, 14.115], [6.789, 4.872, 16.84], [8.687, 5.379, 22.172], [5.965, 1.876, 21.985], [5.927, 0.126, 23.942], [3.596, 8.941, 19.58], [5.925, 7.132, 23.941], [4.536, 0.041, 20.39], [4.744, 1.852, 18.197], [8.323, 5.93, 15.99], [0.672, 3.628, 23.933], [9.803, 7.127, 22.46], [2.035, 9.856, 14.092], [10.06, 7.061, 20.28], [8.241, 3.548, 17.133], [5.906, 1.456, 19.799], [8.701, 0.478, 18.573], [7.221, 8.874, 23.567], [6.3, 7.068, 17.422], [3.439, 1.878, 22.181], [5.968, 8.872, 21.983], [9.802, 3.627, 22.459], [0.673, 0.127, 23.934], [9.994, 0.29, 20.348], [8.689, 8.876, 22.173], [7.549, 5.2, 19.099], [3.959, 9.368, 17.523], [4.551, 7.13, 22.471], [1.709, 1.256, 15.673], [8.369, 7.125, 23.99], [3.114, 3.627, 23.993], [4.693, 7.191, 20.212], [5.926, 3.63, 23.942], [4.851, 3.667, 20.307], [8.366, 3.627, 23.985], [1.964, 8.876, 23.566], [10.074, 3.648, 20.373], [0.672, 7.127, 23.934], [10.176, 5.079, 18.295], [10.077, 2.074, 18.367], [5.734, 5.493, 19.852], [7.423, 9.463, 14.581], [0.962, 1.864, 19.831], [0.715, 5.371, 21.977], [6.973, -0.102, 19.28], [1.965, 5.375, 23.565], [7.221, 5.377, 23.566], [2.017, 7.615, 19.577], [8.111, 0.437, 16.695], [5.117, 4.784, 18.086], [9.802, 0.128, 22.461], [3.437, 8.88, 22.181], [3.113, 0.128, 23.996], [3.438, 5.379, 22.179], [0.712, 1.875, 21.979], [8.368, 0.126, 23.988], [4.553, 0.128, 22.472], [1.995, -0.247, 19.686], [3.359, 0.913, 16.8], [0.467, 8.914, 19.886], [4.964, 7.904, 16.308], [4.554, 3.63, 22.47], [2.064, 3.664, 20.046], [3.509, 3.519, 18.593], [9.782, 9.253, 18.315], [0.714, 8.872, 21.979], [8.685, 1.876, 22.172], [1.966, 1.877, 23.565], [3.111, 7.127, 23.994], [0.936, 5.458, 19.758], [8.486, 2.542, 12.597], [10.211, 7.247, 14.136], [6.259, 8.41, 13.597], [7.827, 7.638, 12.616], [3.215, 8.87, 13.278], [8.891, 8.833, 11.683], [0.228, 3.234, 16.247], [0.817, 0.842, 14.044], [7.079, 1.549, 14.548], [9.609, 0.467, 14.569], [8.828, 3.715, 18.881], [0.166, 8.66, 11.679], [1.159, 6.186, 13.797], [8.728, 7.171, 18.038], [6.297, 6.979, 14.631], [7.686, 2.361, 19.488], [1.428, 5.367, 15.482], [4.648, 1.449, 15.461], [3.704, 6.486, 16.202], [2.242, 1.914, 18.215], [3.173, 3.734, 16.512], [9.447, 4.792, 13.406]]}, "run_times": ["melt and quench of 2 cells with the learned potential PET-MAD, 64 runs (166 atoms): 2,059 to 6,243 s each on 4 vCPUs (AMD EPYC, Intel Xeon).", "r²SCAN relaxation, 128 runs (166 atoms): 95 to 902 s each on 16 vCPUs (AMD EPYC, Intel Xeon).", "HSE06 single point, 4 runs (166 atoms): 474 to 616 s each on 16 vCPUs (AMD EPYC)."]}